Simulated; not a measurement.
{"material": "GaN with Ca on 8.33% of the cation sites and Hf on 8.33% of the cation sites, as a (0001) film at -2% biaxial strain", "wanted": "its permittivity, stiffness and piezoelectric constants", "series": ["GaN with 4 X on cation sites and 4 Hf on cation sites, in a cell of 48 formula units, as a film at -2% strain: the element X changes", "GaN with 4 Ca on cation sites and 4 X on cation sites, in a cell of 48 formula units, as a film at -2% strain: the element X changes", "GaN with 4 Ca on cation sites and 4 Hf on cation sites, in a cell of 48 formula units, as a film: the strain changes", "GaN with n Ca on cation sites and n Hf on cation sites, in a cell of 48 formula units, as a film at -2% strain: the number n changes"], "method": "Plane-wave PAW DFT in our DFT code, at 0 K, in a neutral periodic cell of 48 formula units, Ga40Ca4Hf4N48, with a smooth cutoff centred at 570 eV (510 in HSE06). Structures were searched with the learned potential PET-MAD, and relaxed on the forces of r²SCAN+rVV10. The cations are in one fixed quasi-random arrangement. The film is a bulk cell with no surfaces, whose plane is held at this strain from the same composition's stress-free wurtzite phase (positive is tensile). Its height is free. Values in r²SCAN, PBEsol and LDA are each relaxed again in that functional, on its own lattice. Gaps are between the last filled and the first empty level on four k-points that include Γ, after a search for lower electronic states, and HSE06's are on the r²SCAN+rVV10 structures. Optical permittivities and Born charges are by perturbation theory, on k-points that our DFT code refines. The ions' harmonic response, the stiffness and the Berry phases are by finite differences on a shifted 2×2×2 k-mesh.", "definitions": "Permittivities are relative and at fixed strain, stiffnesses are at fixed field, and piezoelectric constants are the proper ones. All are those of one domain, with no part from moving walls, hopping defects or a change of phase. Axis 3 is c, from a cation to the anion that it bonds along c, and the tensors are averaged about it. d33f = e33/C33 and e31f = e31 − e33·C13/C33 are a clamped film's, kt² = e33²/(e33² + ε₀·ε33·C33), and the sound speed is the longitudinal one at open circuit. Stiffnesses are the slopes of the stress in the strained state, and C13 is that of σ3. The effective polar frequency is that at which one vibration with all the Born charges' strength would give the ions' part of the permittivity. The shifts are means along axis 3, for a field or a strain along it, and linearity is tested only there. Coordinations are Hoppe's effective ones.", "known_errors": ["Mean errors of r²SCAN+rVV10 against measurements at room temperature, with marks that were set beforehand: undoped wurtzites' stiffness, 5% on 15 values (mark 10%); undoped wurtzites' piezoelectric constants, 17% on 6 values (mark 20%); undoped wurtzites' static permittivity, 8% on 5 values (mark 15%); d33 in wurtzite alloys other than AlScN, 57% on 4 values (mark 30%), which misses; their gain in d33, 37% on 6 changes with doping (mark 50%); wurtzites' optical permittivity, 12% on 11 values (mark 10%) and 37% on 5 changes with doping (mark 50%), which misses.", "For GaN alone, the sizes were off by these amounts: static permittivity +0 to +1% (2 values); stiffness −2 to +5% (5 values); optical permittivity +1% (1 value).", "Most alloys' measured values are films' or resonators', and laboratories differ by up to about half, so that error may not all be the method's. Strained films, GaN's piezoelectric constants and hosts other than AlN, GaN and ZnO weren't checked against measurements.", "Against denser k-meshes, in three alloys, the semilocal permittivities, stiffnesses and e33 moved by 0.2% at most, and the shears' e by under 2%.", "In 8 polar cells VASP, along our DFT code's patterns of shifts, differed on average by 12.6% in the ions' part of ε33, 1.2% in e33 and 0.3% in C33.", "In 12 nitride alloys, the standard deviation between two or three quasi-random arrangements was 0 to 8% in e33, 1 to 12% in d33f and 0 to 5% in ε33."], "phases": {"wurtzite": {"static_permittivity_33": {"r²SCAN+rVV10": 11.83, "r²SCAN": 11.96, "PBEsol": 12.59, "LDA": 12.12}, "static_permittivity_11": {"r²SCAN+rVV10": 9.88, "r²SCAN": 9.92, "PBEsol": 10.49, "LDA": 10.16}, "optical_permittivity_33": {"r²SCAN+rVV10": 5.84, "r²SCAN": 5.82, "PBEsol": 6.36, "LDA": 6.22}, "optical_permittivity_11": {"r²SCAN+rVV10": 5.54, "r²SCAN": 5.52, "PBEsol": 6.04, "LDA": 5.91}, "e33_C_per_m2": {"r²SCAN+rVV10": 0.74, "r²SCAN": 0.68, "PBEsol": 0.71, "LDA": 0.78}, "e31_C_per_m2": {"r²SCAN+rVV10": -0.6, "r²SCAN": -0.58, "PBEsol": -0.59, "LDA": -0.62}, "e15_C_per_m2": {"r²SCAN+rVV10": -0.45, "r²SCAN": -0.42, "PBEsol": -0.43, "LDA": -0.46}, "d33f_pm_per_V": {"r²SCAN+rVV10": 2.19, "r²SCAN": 2.03, "PBEsol": 2.23, "LDA": 2.28}, "e31f_C_per_m2": {"r²SCAN+rVV10": -0.86, "r²SCAN": -0.81, "PBEsol": -0.84, "LDA": -0.9}, "thickness_coupling_kt2_percent": {"r²SCAN+rVV10": 1.5, "r²SCAN": 1.3, "PBEsol": 1.4, "LDA": 1.6}, "C33_GPa": {"r²SCAN+rVV10": 338, "r²SCAN": 335, "PBEsol": 320, "LDA": 341}, "C11_GPa": {"r²SCAN+rVV10": 322, "r²SCAN": 321, "PBEsol": 305, "LDA": 323}, "C12_GPa": {"r²SCAN+rVV10": 156, "r²SCAN": 152, "PBEsol": 147, "LDA": 159}, "C13_GPa": {"r²SCAN+rVV10": 118, "r²SCAN": 114, "PBEsol": 113, "LDA": 123}, "C44_GPa": {"r²SCAN+rVV10": 72, "r²SCAN": 73, "PBEsol": 68, "LDA": 71}, "sound_speed_along_c_km_per_s": {"r²SCAN+rVV10": 7.33, "r²SCAN": 7.3, "PBEsol": 7.14, "LDA": 7.28}, "gap_eV": {"r²SCAN+rVV10": 2.15, "r²SCAN": 2.15, "PBEsol": 1.7, "LDA": 1.89, "HSE06": 3.03}, "lattice_constants_A": {"r²SCAN+rVV10": [3.197, 5.3], "r²SCAN": [3.204, 5.311], "PBEsol": [3.201, 5.307], "LDA": [3.171, 5.26]}, "what_explains_them_in_r²SCAN+rVV10": {"c_over_a": 1.658, "mean_u": 0.3752, "least_and_most_buckling_of_a_column_A": [0.38, 0.75], "volume_per_cation_site_A3": 23.46, "density_g_per_cm3": 6.394, "by_element": {"Ga": {"coordination": 3.9, "bond_A": 1.936, "bader_charge_e": 1.65, "born_charge_11_33_e": [2.64, 2.79], "shift_against_N_pm_per_MV_per_cm": 0.26, "shift_against_N_pm_per_percent_of_strain": 0.6}, "Ca": {"coordination": 4.0, "bond_A": 2.244, "bader_charge_e": 1.44, "born_charge_11_33_e": [2.22, 2.36], "shift_against_N_pm_per_MV_per_cm": 0.28, "shift_against_N_pm_per_percent_of_strain": 2.59}, "Hf": {"coordination": 4.1, "bond_A": 2.042, "bader_charge_e": 2.33, "born_charge_11_33_e": [3.59, 4.06], "shift_against_N_pm_per_MV_per_cm": 0.35, "shift_against_N_pm_per_percent_of_strain": 1.71}, "N": {"coordination": 3.8, "bond_A": 1.951, "bader_charge_e": -1.69, "born_charge_11_33_e": [-2.68, -2.86]}}, "mean_stress_in_the_plane_GPa": -7.5, "effective_polar_frequency_11_33_per_cm": [548, 496], "ions'_part_of_the_permittivity_33": {"linear": 6.0, "between fields of ±1 MV/cm": 6.0}, "with_the_ions_clamped": {"e33_C_per_m2": -0.92, "C33_GPa": 433}, "ions'_part_of_e33_C_per_m2": {"linear": 1.67, "between strains of ±0.5%": 1.67}}}}, "changes": {"from": "GaN with Ca on 8.33% of the cation sites and Hf on 8.33% of the cation sites, as a (0001) film at 0% biaxial strain", "the wurtzite phase's static permittivity along c": {"r²SCAN+rVV10": -0.41, "r²SCAN": -0.39, "PBEsol": -0.46, "LDA": -0.44, "methods_agree_on_the_sign": "yes"}, "the wurtzite phase's e33, in C/m²": {"r²SCAN+rVV10": -0.39, "r²SCAN": -0.38, "PBEsol": -0.39, "LDA": -0.39, "methods_agree_on_the_sign": "yes"}, "the wurtzite phase's d33 with its plane clamped, in pm/V": {"r²SCAN+rVV10": -1.57, "r²SCAN": -1.53, "PBEsol": -1.67, "LDA": -1.62, "methods_agree_on_the_sign": "yes"}, "the wurtzite phase's thickness coupling kt², in %": {"r²SCAN+rVV10": -2.3, "r²SCAN": -2.0, "PBEsol": -2.2, "LDA": -2.4, "methods_agree_on_the_sign": "yes"}, "the wurtzite phase's C33, in GPa": {"r²SCAN+rVV10": 39, "r²SCAN": 38, "PBEsol": 37, "LDA": 40, "methods_agree_on_the_sign": "yes"}}, "r²SCAN+rVV10_structure_of_the_wurtzite_phase": {"cell_A": [[9.591, 0.0, 0.0], [0.0, 11.075, 0.0], [0.0, 0.0, 10.599]], "fractional_positions": {"Ga": "0.9986 0.9999 0.9984; 0.1644 0.2467 0.9957; 0.0007 0.1629 0.2492; 0.1609 0.4062 0.2515; 0.9990 0.9992 0.5011; 0.1622 0.2499 0.5004; 0.9978 0.1659 0.7482; 0.1652 0.4115 0.7469; 0.0059 0.5016 0.9940; 0.1562 0.7563 0.0040; 0.9991 0.6705 0.2562; 0.1608 0.9250 0.2514; 0.9957 0.5015 0.5083; 0.1599 0.7564 0.5007; 0.0001 0.6675 0.7471; 0.1598 0.9171 0.7528; 0.3306 0.9973 0.9963; 0.5002 0.2530 0.0020; 0.3311 0.1705 0.2442; 0.5039 0.4044 0.2517; 0.5026 0.2461 0.4954; 0.3318 0.1586 0.7519; 0.3281 0.4911 0.0142; 0.5024 0.7507 0.9997; 0.5033 0.9284 0.2562; 0.5047 0.7540 0.5040; 0.4981 0.9147 0.7487; 0.8322 0.2520 0.9907; 0.6685 0.1610 0.2546; 0.6713 0.9972 0.5033; 0.8348 0.2464 0.5035; 0.6659 0.1648 0.7421; 0.8367 0.4174 0.7517; 0.6657 0.5008 0.9952; 0.8398 0.7504 0.9929; 0.8367 0.9224 0.2557; 0.6754 0.5004 0.5091; 0.8375 0.7527 0.5068; 0.6722 0.6703 0.7469; 0.8392 0.9153 0.7482", "Ca": "0.3346 0.0106 0.5011; 0.5020 0.4026 0.7534; 0.3302 0.6684 0.7718; 0.6648 0.0051 0.9908", "Hf": "0.3277 0.6713 0.2258; 0.3307 0.4971 0.4847; 0.8389 0.4133 0.2483; 0.6716 0.6734 0.2532", "N": "0.9972 0.0030 0.1840; 0.1608 0.2477 0.1804; 0.9987 0.1656 0.4349; 0.1466 0.4139 0.4331; 0.9988 0.0041 0.6849; 0.1649 0.2456 0.6869; 0.9976 0.1665 0.9341; 0.1681 0.4140 0.9363; 0.0090 0.5059 0.1825; 0.1494 0.7609 0.1887; 0.9967 0.6630 0.4386; 0.1480 0.9117 0.4283; 0.0015 0.4988 0.6912; 0.1493 0.7592 0.6801; 0.0041 0.6640 0.9343; 0.1629 0.9174 0.9410; 0.3324 0.0017 0.1883; 0.5056 0.2436 0.1870; 0.3300 0.2003 0.4201; 0.5190 0.4152 0.4363; 0.3271 0.9939 0.7098; 0.4953 0.2186 0.6702; 0.3343 0.1678 0.9403; 0.4954 0.4220 0.9657; 0.3318 0.4853 0.2076; 0.5064 0.7637 0.1866; 0.3329 0.6773 0.4277; 0.5200 0.9089 0.4332; 0.3153 0.4917 0.6674; 0.5159 0.7544 0.6814; 0.3273 0.6625 0.9984; 0.4781 0.9017 0.9295; 0.6715 0.9999 0.2023; 0.8334 0.2430 0.1810; 0.6716 0.1650 0.4383; 0.8359 0.4141 0.4408; 0.6714 0.9968 0.6912; 0.8343 0.2522 0.6861; 0.6635 0.1966 0.9203; 0.8371 0.4215 0.9411; 0.6642 0.4999 0.1868; 0.8420 0.7556 0.1831; 0.6730 0.6646 0.4437; 0.8360 0.9150 0.4405; 0.6861 0.5086 0.6865; 0.8372 0.7507 0.6881; 0.6683 0.6672 0.9393; 0.8535 0.9066 0.9277"}}, "run_times": ["one phase's search with PET-MAD, and its r²SCAN+rVV10 relaxations in our DFT code, 2 runs (96 atoms): 164 to 290 s each on 8 vCPUs (AMD EPYC).", "one phase's r²SCAN+rVV10 relaxations in our DFT code as a clamped film, with starts and steps from PET-MAD (96 atoms): 164 s on 8 vCPUs (AMD EPYC).", "r²SCAN+rVV10 relaxations and responses to fields and strains, for 1 phase, in our DFT code (96 atoms): 4,093 s on 16 vCPUs (Intel Xeon).", "the phases relaxed again in r²SCAN, in our DFT code, with steps from PET-MAD (96 atoms): 319 s on 8 vCPUs (Intel Xeon).", "r²SCAN relaxations and responses to fields and strains, for 1 phase, in our DFT code (96 atoms): 2,831 s on 16 vCPUs (Intel Xeon).", "the phases relaxed again in PBEsol, in our DFT code, with steps from PET-MAD (96 atoms): 103 s on 8 vCPUs (Intel Xeon).", "PBEsol relaxations and responses to fields and strains, for 1 phase, in our DFT code (96 atoms): 2,847 s on 16 vCPUs (AMD EPYC).", "the phases relaxed again in LDA, in our DFT code, with steps from PET-MAD (96 atoms): 94 s on 8 vCPUs (Intel Xeon).", "LDA relaxations and responses to fields and strains, for 1 phase, in our DFT code (96 atoms): 3,637 s on 16 vCPUs (Intel Xeon).", "HSE06 single points in our DFT code, with a search for lower electronic states (96 atoms): 16 s on one H100."]}